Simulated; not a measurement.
{"formula": "Cu4NiSi2S7", "space_group": "P1", "property": "vacancy", "of": {"defect": "S vacancy", "site": ["S", "1a", 0.8019, 0.1437, 0.2093], "charge": 0}, "method": {"name": "r²SCAN supercell, relaxed in a fixed cell", "program": "dft", "known_error": "In 25 pure metals the vacancy's energy was 0.3 eV from the measured one on average and up to 1.1 eV off, and five vacancies other than O's in compounds with a gap were 0.2 to 1.1 eV too low; no alloy or metallic compound was checked, and of magnetic compounds only two oxides, whose O vacancies were 0.3 and 0.9 eV too high."}, "notes": ["It is in an antiferromagnetic supercell of 84 atoms that repeats every 10.5 Å.", "In the compound the chemical potential of S is at most its element's, and wherever it is lower, the vacancy costs less by as much.", "Only the neutral defect was calculated, though in a crystal with a gap a charged one may cost less.", "An element's sites are numbered in the order in which the structure lists them.", "The remaining notes are on the crystal's structure and ground state.", "r²SCAN can choose the wrong magnetic order, or give one to a crystal that really has none."], "caution": "The crystal's structure or ground state is in some doubt; see the notes after the results.", "values": {"formation_energy_with_its_atom_put_in_its_element_eV": 2.6, "the_same_with_no_atom_moved_eV": 3.62, "element_as": "orthorhombic S₈ (space group Fddd)", "change_of_net_moment_muB": 0.0}, "structure": {"cell": {"a": 5.259, "b": 6.297, "c": 8.149, "alpha": 97.34, "beta": 91.12, "gamma": 114.22}, "sites": [["Cu", "1a", 0, 0, 0], ["Cu", "1a", 0.13, 0.2935, 0.4271], ["Cu", "1a", 0.4179, 0.8525, 0.2955], ["Cu", "1a", 0.5774, 0.1567, 0.7214], ["Ni", "1a", 0.3073, 0.6054, 0.8704], ["Si", "1a", 0.7184, 0.4239, 0.1436], ["Si", "1a", 0.8825, 0.7225, 0.5755], ["S", "1a", 0.0859, 0.7016, 0.0808], ["S", "1a", 0.2361, 0.0014, 0.507], ["S", "1a", 0.4003, 0.3008, 0.9424], ["S", "1a", 0.5589, 0.5693, 0.3618], ["S", "1a", 0.6937, 0.8561, 0.7685], ["S", "1a", 0.8019, 0.1437, 0.2093], ["S", "1a", 0.9748, 0.4462, 0.6494]], "relaxed_in": "r²SCAN", "starting_structure": "a measured one from the Crystallography Open Database"}, "ground_state": {"method": "r²SCAN", "program": "dft", "energy_above_hull_meV_per_atom": 4, "magnetic_order": "antiferromagnetic"}, "notes_on_the_results": {"notes": ["Of the sites that DFT relaxed, the cheapest is S6.", "Relaxing moves the nearest atoms: 1 Si by 0.51 Å inwards; 3 Cu by between 0.83 Å inwards and 0.32 Å outwards. The distances that shorten by 0.4 Å or more, to under 3.6 Å, are 1 Cu–Cu from 3.64 to 2.50 Å, 1 Cu–Si from 3.53 to 2.39 Å, 1 Cu–Si from 3.63 to 2.58 Å, 1 Cu–Cu from 3.67 to 3.16 Å, 1 Cu–Ni from 3.78 to 3.35 Å and 1 Cu–S from 4.10 to 3.55 Å.", "The crystal's gap in r²SCAN is 0.21 eV, and the vacancy leaves no level deep in it, and no free electrons or holes. Its filled levels lie in the valence band or near it, so any electrons that it frees lie that low, which doesn't rule out a deep donor.", "The vacancy is set against the supercell relaxed without it, which lies 0.05 eV above the undistorted crystal. A learned potential (PET-OMat) gave DFT its first guesses, and found no other low minimum by pushing the atoms around this vacancy. Also relaxed: S2, 0.04 eV higher (its largest move is Cu's 1.06 Å and its shortest new contact is Cu–Si at 2.40 Å); S7 from a pushed guess, 0.13 eV higher (its largest move is Ni's 0.93 Å and its shortest new contact is Ni–Si at 2.35 Å); S1 from its first guess, 0.15 eV higher (its largest move is Cu's 1.18 Å and its shortest new contact is Cu–Si at 2.37 Å); S7 from its first guess, 0.18 eV higher; S1 from a pushed guess, 0.20 eV higher; S5 from a pushed guess, 0.36 eV higher; S6 from the undistorted crystal, 0.38 eV higher; S3 from a pushed guess, 0.39 eV higher; S5 from the undistorted crystal, 0.57 eV higher; S7 from the undistorted crystal, 0.62 eV higher; S3 from its first guess, 0.67 eV higher; S4, 0.71 eV higher; and 1 more.", "The remaining notes are on the crystal's structure and ground state.", "The crystal's relaxation began in space group C2 with 14 atoms in the primitive cell, and didn't keep that symmetry.", "The pattern of the opposed spins is in doubt, since the order that was lowest in rougher runs seems to lack a change of structure by which the ground state gained.", "Calculated moments can open a gap as narrow as this crystal's in one that is really a metal, as r²SCAN's do in TaSe₂, though a real gap may also be wider."]}, "run_times": {"this_property": ["The learned potential PET-OMat, relaxations of a supercell with a vacancy (83 atoms, 7 defect positions): 2.0 min on 16 vCPUs (Intel Xeon).", "r²SCAN relaxation in a fixed cell, 21 runs (8 k-points, spin-polarised): from 89 s (83 atoms, 6 steps) to 8.7 min (83 atoms, 12 steps) on 16 vCPUs, summing to 79 min.", "r²SCAN single point, 26 runs (spin-polarised): from 56 s (28 atoms, 24 k-points) to 11 min (84 atoms, 32 k-points) on 16 vCPUs, summing to 65 min.", "Together these used 39 vCPU-hours.", "Its runs, timed or not, include those on the perfect crystal, but not any shared ones behind its element's energy."]}}